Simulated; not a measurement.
{"formula": "RbPaF6", "space_group": "Cmme", "property": "phonon spectrum", "method": {"name": "harmonic phonons by finite displacements in r²SCAN+rVV10", "program": "Our DFT code for the forces and phonopy 4.13 for the interpolation, with our own scripts for the force constants and sums", "known_error": "In our tests of r²SCAN, 11 of 136 crystals with a measured structure had an imaginary mode, and in 7 crystals whose lowest mode was at 20i to 73i cm⁻¹, VASP's lay within 9 cm⁻¹ of it."}, "notes": ["The force constants are from frozen waves at 6 distinct wavevectors, on a superlattice that is at least 13 Å across.", "The LO–TO splitting is from Born charges and ε∞ found by perturbation theory in our DFT code with r²SCAN.", "The optical frequencies at Γ are without the shift of the longitudinal modes.", "The zone's boundary is listed only where a wave doubles the cell.", "The dispersion's lines are in the reciprocal axes of the conventional cell, and run from Γ up to the wave that doubles the primitive cell. A point with * is interpolated, which is least sure for the lowest branches, and can make a real mode imaginary. At ζ = 0 the longitudinal modes have their shift for that direction.", "A negative frequency is an imaginary one.", "Wavevectors q are in the reciprocal axes of the conventional cell. After ≡ comes the shortest equivalent one.", "The vibrations are calculated without spin–orbit coupling, which can shift them with such heavy atoms.", "The remaining notes are on the crystal's structure and ground state.", "Few compounds of Pa have been made, so a missing competing phase is likelier than usual.", "Where empty 5f levels set the gap, that in r²SCAN+rVV10 can be far narrower than a hybrid functional's, and we haven't tested it against measurement.", "With spin–orbit coupling a gap in r²SCAN+rVV10 is usually too narrow, so it needn't be nearer the real one than the gap without."], "caution": "Some of these results are doubtful; see the notes after them.", "structure": {"cell": {"a": 7.912, "b": 10.804, "c": 6.902}, "sites": [["Rb", "4g", 0, 0.25, 0.4826], ["Pa", "4e", 0.25, 0.25, 0], ["F", "8m", 0, 0.1406, 0.0379], ["F", "16o", 0.2239, 0.1341, 0.7552]], "relaxed_in": "r²SCAN+rVV10", "starting_structure": "a calculated one from the Materials Project"}, "values": {"has_imaginary_modes": true, "most_imaginary_frequency_cm-1": -88, "most_imaginary_at": "q = (1, 0, 1/2) ≡ (0, 1, 1/2)", "highest_frequency_cm-1": 580, "optical_frequencies_at_gamma_cm-1": [-83, 13, 15, 49, 57, 59, 81, 81, 96, 101, 101, 107, 127, 128, 134, 159, 165, 167, 170, 192, 198, 238, 242, 246, 252, 268, 281, 290, 296, 296, 298, 304, 328, 333, 380, 412, 429, 432, 442, 452, 474, 475, 506, 559, 566], "highest_longitudinal_frequency_at_gamma_cm-1": 580, "frequencies_at_zone_boundary_cm-1": {"q = (1, 0, 1/2) ≡ (0, 1, 1/2)": [-88, 26, 29, 34, 37, 41, 51, 71, 73, 76, 78, 85, 89, 102, 105, 110, 119, 150, 162, 163, 168, 174, 195, 200, 238, 243, 248, 251, 269, 275, 277, 287, 295, 304, 321, 327, 335, 402, 415, 432, 436, 444, 464, 485, 511, 512, 552, 568], "q = (0, 0, 1/2)": [-85, -26, 2, 37, 38, 57, 57, 62, 68, 72, 73, 80, 88, 114, 117, 122, 125, 137, 161, 165, 168, 171, 193, 198, 231, 237, 251, 252, 269, 293, 296, 297, 298, 300, 304, 328, 333, 376, 420, 432, 442, 445, 446, 459, 482, 559, 565, 580], "q = (1, 0, 0) ≡ (0, 1, 0)": [-84, -19, -16, -2, 31, 38, 43, 54, 75, 80, 86, 98, 102, 102, 106, 106, 107, 152, 161, 163, 167, 173, 196, 198, 242, 248, 250, 252, 274, 275, 275, 281, 295, 297, 321, 327, 335, 406, 412, 433, 439, 444, 444, 481, 495, 511, 552, 569], "q = (1/2, 1/2, 0)": [-41, -41, 24, 24, 40, 40, 43, 43, 82, 82, 91, 91, 105, 105, 120, 120, 134, 134, 151, 151, 152, 152, 231, 231, 235, 235, 266, 266, 270, 270, 284, 284, 297, 297, 320, 320, 385, 385, 419, 419, 437, 437, 481, 481, 492, 492, 564, 564], "q = (1/2, 1/2, 1/2)": [-35, -35, 23, 23, 35, 35, 40, 40, 88, 88, 95, 95, 103, 103, 121, 121, 135, 135, 147, 147, 149, 149, 216, 216, 234, 234, 252, 252, 281, 281, 285, 285, 297, 297, 320, 320, 374, 374, 431, 431, 437, 437, 461, 461, 522, 522, 563, 563]}, "dispersion_cm-1": {"(ζ, 0, 0)": {"ζ = 0": [-83, 0, 0, 0, 13, 15, 49, 57, 59, 81, 82, 96, 101, 101, 107, 127, 128, 134, 159, 167, 170, 192, 198, 238, 242, 244, 246, 252, 270, 281, 290, 296, 296, 298, 304, 333, 380, 412, 429, 432, 442, 443, 452, 475, 481, 506, 559, 566], "ζ = 1/2*": [-47, -35, -21, 29, 38, 39, 44, 52, 80, 83, 90, 91, 102, 106, 119, 122, 123, 142, 144, 151, 153, 159, 223, 233, 234, 243, 260, 266, 272, 274, 284, 285, 286, 306, 310, 327, 362, 409, 428, 432, 433, 446, 452, 480, 491, 500, 560, 567], "ζ = 1": [-84, -19, -16, -2, 31, 38, 43, 54, 75, 80, 86, 98, 102, 102, 106, 106, 107, 152, 161, 163, 167, 173, 196, 198, 242, 248, 250, 252, 274, 275, 275, 281, 295, 297, 321, 327, 335, 406, 412, 433, 439, 444, 444, 481, 495, 511, 552, 569]}, "(0, ζ, 0)": {"ζ = 0": [-83, 0, 0, 0, 13, 22, 49, 57, 59, 81, 81, 96, 101, 101, 107, 127, 134, 135, 159, 165, 167, 170, 192, 198, 238, 242, 246, 253, 268, 281, 290, 296, 298, 304, 305, 328, 333, 380, 412, 429, 432, 442, 474, 475, 506, 508, 559, 566], "ζ = 1/2*": [-83, -26, -14, 17, 26, 35, 47, 52, 67, 80, 85, 97, 101, 102, 107, 117, 121, 143, 160, 164, 167, 171, 195, 197, 242, 245, 246, 253, 272, 278, 286, 286, 296, 300, 313, 322, 339, 393, 415, 423, 438, 439, 463, 486, 496, 509, 555, 568], "ζ = 1": [-84, -19, -16, -2, 31, 38, 43, 54, 75, 80, 86, 98, 102, 102, 106, 106, 107, 152, 161, 163, 167, 173, 196, 198, 242, 248, 250, 252, 274, 275, 275, 281, 295, 297, 321, 327, 335, 406, 412, 433, 439, 444, 444, 481, 495, 511, 552, 569]}, "(0, 0, ζ)": {"ζ = 0": [-83, 0, 0, 0, 13, 15, 49, 57, 59, 81, 81, 96, 101, 101, 127, 128, 129, 134, 159, 165, 167, 170, 192, 198, 239, 242, 252, 253, 268, 290, 296, 296, 297, 298, 304, 328, 333, 380, 412, 429, 432, 442, 452, 474, 475, 559, 566, 580], "ζ = 1/4*": [-84, -20, 4, 25, 30, 37, 57, 58, 61, 77, 81, 81, 96, 112, 122, 124, 126, 136, 160, 165, 167, 171, 193, 198, 235, 239, 252, 252, 268, 292, 296, 296, 298, 298, 304, 328, 333, 378, 415, 432, 435, 442, 449, 469, 478, 559, 566, 580], "ζ = 1/2": [-85, -26, 2, 37, 38, 57, 57, 62, 68, 72, 73, 80, 88, 114, 117, 122, 125, 137, 161, 165, 168, 171, 193, 198, 231, 237, 251, 252, 269, 293, 296, 297, 298, 300, 304, 328, 333, 376, 420, 432, 442, 445, 446, 459, 482, 559, 565, 580]}}, "density_of_states": {"bin_width_cm-1": 40, "percent_of_modes": [8, 7, 13, 9, 5, 5, 10, 11, 3, 2, 7, 5, 4, 2, 3], "percent_imaginary": 3.6}, "mean_frequency_cm-1": null, "zero_point_energy_meV_per_atom": null, "vibrational_entropy_J_per_K_mol_atoms": null, "isochoric_heat_capacity_J_per_K_mol_atoms": null}, "ground_state": {"method": "r²SCAN+rVV10", "program": "our DFT code", "energy_above_hull_meV_per_atom": 123, "magnetic_order": "none"}, "notes_on_the_results": {"notes": ["There are imaginary modes at 6 of the 6 wavevectors that were calculated. The lowest calculated mode is 88i cm⁻¹ at q = (1, 0, 1/2) ≡ (0, 1, 1/2). It has 94% of its kinetic energy on F. F moves furthest. So the crystal would distort at 0 K, unless zero-point motion prevents it. Heat can make such a structure stable, which harmonic phonons can't show.", "The sums over the modes don't count as values, since they need every mode to be real. With every imaginary mode, which is 3.6% of all, taken as a real one of the same size, the sums over the zone give a mean frequency of 235 cm⁻¹, a zero-point energy of 43.8 meV per atom, and at 298 K an entropy of 31.8 and a heat capacity of 21.7 J/(K·mol of atoms).", "The remaining notes are on the crystal's structure and ground state.", "The crystal lies 123 meV per atom above another structure of this formula, one from our own calculations in space group Cmme too but with its atoms arranged differently."]}, "run_times": {"this_property": ["Our DFT code, r²SCAN+rVV10 single point (16 atoms, 4×4×4 k-mesh): 20 s on 4 vCPUs (AMD EPYC).", "Our DFT code, r²SCAN+rVV10 single point, 64 runs: from 10 s (16 atoms, 4×4×4 k-mesh) to 24 s (32 atoms, 32 k-points) on 16 vCPUs, summing to 18 min.", "Our DFT code, r²SCAN DFPT permittivity and Born charges with their ground state (16 atoms, 36 k-points): 83 s on 16 vCPUs (AMD EPYC).", "phonopy, phonon spectrum and thermal properties from given force constants (16 atoms): 4 s on 4 vCPUs (AMD EPYC).", "phonopy, phonon density of states from given force constants (16 atoms): 2 s on 4 vCPUs (AMD EPYC).", "phonopy, phonon dispersion from given force constants (16 atoms): 2 s on 4 vCPUs (AMD EPYC).", "Together these used 5.1 vCPU-hours."]}}